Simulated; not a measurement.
{"formula": "Mg3AsP", "space_group": "P2_1/m", "property": "infrared spectrum", "method": {"name": "r²SCAN+rVV10, from the harmonic vibrations at Γ and the Born charges, with the response to a field in r²SCAN", "program": "dft", "known_error": "In our tests of r²SCAN on 200 measured infrared and Raman lines of 41 crystals, half of the frequencies were within 1.6% and nine in ten within 7%, soft ones worst, but no intensity was compared with a measurement."}, "notes": ["By symmetry, the optical modes are 10Ag + 5Bg, seen in Raman spectra alone; and 4Au + 8Bu, seen in infrared spectra alone.", "Only a few kinds of bond are examined in naming a mode's motion, so it may also stretch others.", "The lines are at their harmonic, transverse frequencies. Stability away from Γ wasn't calculated. Intensities are areas, averaged over directions and for a mole of the formula as it's written. A relative one has the largest as 100, and is null where symmetry forbids the line. Brackets give the direction of the field that is absorbed. Only the main shares of the kinetic energy are given.", "The remaining notes are on the crystal's structure and ground state.", "The gap in r²SCAN+rVV10 is typically 20 to 30% too narrow, by our tests."], "structure": {"cell": {"a": 6.313, "b": 4.319, "c": 8.962, "beta": 93.84}, "sites": [["Mg", "2e", 0.0168, 0.25, 0.127], ["Mg", "2e", 0.5257, 0.25, 0.1559], ["Mg", "2e", 0.974, 0.25, 0.6229], ["As", "2e", 0.7332, 0.25, 0.8881], ["P", "2e", 0.8164, 0.25, 0.3544]], "relaxed_in": "r²SCAN+rVV10", "starting_structure": "a calculated one from the Alexandria database"}, "values": {"infrared_active_lines": 12, "strongest_line_cm-1": 395, "its_intensity_km_per_mol": 564, "total_intensity_km_per_mol": 2157, "highest_polar_longitudinal_frequency_cm-1": 447, "lines": [{"frequency_cm-1": 101, "symmetry": "Ag", "relative_intensity": null, "raman_active": true, "kinetic_energy": "Mg 51%, P 29%, As 20%"}, {"frequency_cm-1": 110, "symmetry": "Au (∥ b)", "relative_intensity": 0, "raman_active": false, "kinetic_energy": "Mg 43%, P 37%, As 20%"}, {"frequency_cm-1": 113, "symmetry": "Bu (⊥ b)", "relative_intensity": 0, "raman_active": false, "kinetic_energy": "Mg 70%, P 17%"}, {"frequency_cm-1": 114, "symmetry": "Bg", "relative_intensity": null, "raman_active": true, "kinetic_energy": "As 60%, Mg 36%"}, {"frequency_cm-1": 127, "symmetry": "Ag", "relative_intensity": null, "raman_active": true, "kinetic_energy": "As 92%"}, {"frequency_cm-1": 148, "symmetry": "Bg", "relative_intensity": null, "raman_active": true, "kinetic_energy": "P 57%, Mg 42%"}, {"frequency_cm-1": 155, "symmetry": "Ag", "relative_intensity": null, "raman_active": true, "kinetic_energy": "Mg 95%"}, {"frequency_cm-1": 160, "symmetry": "Bu (⊥ b)", "relative_intensity": 28, "raman_active": false, "kinetic_energy": "As 52%, Mg 37%"}, {"frequency_cm-1": 174, "symmetry": "Ag", "relative_intensity": null, "raman_active": true, "kinetic_energy": "As 65%, Mg 31%"}, {"frequency_cm-1": 174, "symmetry": "Au (∥ b)", "relative_intensity": 7, "raman_active": false, "kinetic_energy": "Mg 83%"}, {"frequency_cm-1": 183, "symmetry": "Bu (⊥ b)", "relative_intensity": 35, "raman_active": false, "kinetic_energy": "Mg 71%, As 24%"}, {"frequency_cm-1": 203, "symmetry": "Bg", "relative_intensity": null, "raman_active": true, "kinetic_energy": "Mg 66%, As 29%"}, {"frequency_cm-1": 211, "symmetry": "Ag", "relative_intensity": null, "raman_active": true, "kinetic_energy": "Mg 67%, As 17%, P 16%"}, {"frequency_cm-1": 215, "symmetry": "Bu (⊥ b)", "relative_intensity": 9, "raman_active": false, "kinetic_energy": "Mg 61%, As 20%, P 19%"}, {"frequency_cm-1": 225, "symmetry": "Ag", "relative_intensity": null, "raman_active": true, "kinetic_energy": "Mg 60%, P 38%"}, {"frequency_cm-1": 241, "symmetry": "Au (∥ b)", "relative_intensity": 79, "raman_active": false, "kinetic_energy": "Mg 71%, As 26%"}, {"frequency_cm-1": 256, "symmetry": "Ag", "relative_intensity": null, "raman_active": true, "kinetic_energy": "Mg 95%"}, {"frequency_cm-1": 262, "symmetry": "Bg", "relative_intensity": null, "raman_active": true, "kinetic_energy": "Mg 87%"}, {"frequency_cm-1": 287, "symmetry": "Bu (⊥ b)", "relative_intensity": 33, "raman_active": false, "kinetic_energy": "Mg 84%"}, {"frequency_cm-1": 302, "symmetry": "Ag", "relative_intensity": null, "raman_active": true, "kinetic_energy": "Mg 87%"}, {"frequency_cm-1": 314, "symmetry": "Bu (⊥ b)", "relative_intensity": 34, "raman_active": false, "kinetic_energy": "Mg 72%, P 27%", "motion": "stretches Mg–P"}, {"frequency_cm-1": 341, "symmetry": "Au (∥ b)", "relative_intensity": 43, "raman_active": false, "kinetic_energy": "Mg 62%, P 38%", "motion": "stretches Mg–P"}, {"frequency_cm-1": 344, "symmetry": "Ag", "relative_intensity": null, "raman_active": true, "kinetic_energy": "Mg 59%, P 41%", "motion": "stretches Mg–P"}, {"frequency_cm-1": 358, "symmetry": "Bg", "relative_intensity": null, "raman_active": true, "kinetic_energy": "Mg 70%, P 30%", "motion": "stretches Mg–P"}, {"frequency_cm-1": 369, "symmetry": "Bu (⊥ b)", "relative_intensity": 12, "raman_active": false, "kinetic_energy": "Mg 73%, P 27%", "motion": "stretches Mg–P"}, {"frequency_cm-1": 395, "symmetry": "Bu (⊥ b)", "relative_intensity": 100, "raman_active": false, "kinetic_energy": "Mg 51%, P 49%", "motion": "stretches Mg–P"}, {"frequency_cm-1": 427, "symmetry": "Ag", "relative_intensity": null, "raman_active": true, "kinetic_energy": "P 51%, Mg 49%", "motion": "stretches Mg–P"}]}, "ground_state": {"method": "r²SCAN+rVV10", "program": "dft", "energy_above_hull_meV_per_atom": 100, "magnetic_order": "none"}, "notes_on_the_results": {"notes": ["The Born charges, as means over directions and each element's atoms, are 1.75 for Mg, −2.77 for As and −2.49 for P. A line's dipole needn't follow from the mean Born charges, since their principal values run from 0.85 to 2.62 for Mg, from −3.31 to −2.08 for As and from −3.29 to −1.88 for P."]}, "run_times": {"this_property": ["r²SCAN+rVV10 finite-difference Γ-point phonons with their ground state (10 atoms, 60 k-points): 69 s on 16 vCPUs (Intel Xeon).", "r²SCAN DFPT permittivity and Born charges with their ground state (10 atoms, 60 k-points, further k-points of its own for the field's response): 1.7 min on 16 vCPUs (Intel Xeon).", "Together these used 46 vCPU-minutes."]}}